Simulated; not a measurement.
{"formula": "GeS2", "space_group": "P4_2/nmc", "property": "point defect", "of": {"defect": "interstitial H"}, "method": {"name": "HSE06 supercell at one k-point, with the atoms held where r²SCAN+rVV10 left them after a search in PBEsol, and corrected for its size", "program": "VASP 6.6.1, with our DFT code for the band gap and the permittivities, and pydefect 0.10.1 for the correction"}, "notes": ["Charges from +1 to −1 were calculated, in a supercell of 48 atoms whose images lie 9.8 Å apart. There, at one mean-value k-point, away from Γ, VASP relaxed eleven defect structures with PBEsol, and then, with r²SCAN+rVV10, the best at each charge that the defect held. A relaxation stops, often at its first step in the second functional, once it is predicted to gain under 4 meV more in the first or 8 meV in the second, and that gain is counted. One that runs out of steps may have up to 50 meV left. The size correction (after Kumagai and Oba) uses a static permittivity of 5.2 to 10.1 by axis.", "Only the nearest neighbours are listed, so longer bonds may be left out.", "The remaining notes are on the crystal's structure and ground state.", "A real form can lie above another if it is made at high pressure or temperature. DFT can also misrank two forms, as r²SCAN puts rutile above anatase, and hcp Co above bcc.", "The gap in r²SCAN+rVV10 is typically 20 to 30% too narrow, by our tests."], "caution": "Some of these results are doubtful; see the notes after them.", "structure": {"origin_choice": 2, "cell": {"a": 3.476, "c": 11.006}, "sites": [["Ge", "2a", 0.75, 0.25, 0.75], ["S", "4d", 0.25, 0.25, 0.1221]], "relaxed_in": "r²SCAN+rVV10", "starting_structure": "a calculated one from the Materials Project"}, "values": {"host_band_gap_eV": 2.26, "stable_charges": null, "transition_levels": [{"charges": "+1/-1", "above_valence_band_eV": null, "below_conduction_band_eV": null}]}, "ground_state": {"method": "r²SCAN+rVV10", "program": "our DFT code", "energy_above_hull_meV_per_atom": 26, "magnetic_order": "none"}, "notes_on_the_results": {"notes": ["VASP then ran HSE06 on four of the defect's structures and on the perfect cell, with the atoms held. Those are the states that were stable in r²SCAN or might become so, and the hybrid hasn't tested any other charge. The valence-band top is the perfect cell's highest level, moved by r²SCAN's step from its k-point to the true top, and the gap of 2.3 eV is HSE06's by our DFT code.", "As the Fermi level rises through the gap, the defect's charge seems to go from +1 to −1. (+1/−1) isn't settled: at a charge of 0, the study in r²SCAN, with self-interaction taken out, traps its electron, and the hybrid binds it less than that study does, and by under 0.6 eV if at all, on a structure from that study. Whatever that state's energy, the charges +1 and −1 cross 1.81 eV above the valence-band top and 0.45 eV below the conduction-band bottom, so the donor level is at least that deep. The charge of −1 may not be stable at all, since the state at a charge of 0 may lie lower.", "Counting from the valence-band top, the study from r²SCAN+rVV10's energies, in the same gap, has (+1/0) at 1.60 eV; (0/−1) unsettled at 1.91 eV. That study's energy at a charge of 0 isn't plain r²SCAN's, whose self-interaction tends to spread a carrier. The trapped electron's energy is taken from its orbital, as calculated in the same structure without that carrier. Not all of that study's levels are settled.", "At a charge of +1, it has 1 S at 1.46 Å. At a charge of −1, it has 1 S at 1.36 Å.", "With self-interaction taken out, the study in r²SCAN traps an electron 0.67 eV from the conduction-band bottom, at a charge of 0. Methods can differ by half an eV or more on such a carrier, even on one structure.", "These further numbers aren't settled. A state at a charge of 0 isn't counted, since a carrier is bound less than in r²SCAN with its self-interaction taken out. If it is counted, then by HSE06's own states, at +1, 0 and −1, the metastable (+1/0) lies 0.35 eV below the conduction-band bottom.", "The remaining notes are on the crystal's structure and ground state.", "The crystal lies 26 meV per atom above another structure of this formula, a measured one (COD 1528803) in space group I-42d, whose strongest bonds, judged by their lengths, form a three-dimensional network."], "on_the_method": {"known_error": "This sort of defect wasn't checked systematically, but donors' levels deeper than 0.1 eV were 0.3 eV from measured ones on average, and anion vacancies' 0.5 eV."}}, "run_times": {"this_property": ["Our DFT code, r²SCAN single point, 2 runs (6 atoms): 6 s (64 k-points) and 7 s (288 k-points) on 4 vCPUs (AMD EPYC).", "Our DFT code, r²SCAN single point with band energies, 2 runs (6 atoms, 64 k-points): 7 s (bands at 21 k-points) and 8 s (bands at 67 k-points) on 4 vCPUs (AMD EPYC).", "Our DFT code, HSE06 single point with band energies (6 atoms, 98 k-points, bands at 4 k-points): 30 s on 16 vCPUs (AMD EPYC).", "Our DFT code, r²SCAN single point with band energies (6 atoms, 144 k-points, bands at 4 k-points): 6 s on 4 vCPUs (AMD EPYC).", "Our DFT code, r²SCAN DFPT Γ-point phonons, permittivity and Born charges with their ground state (6 atoms, 128 k-points, 432-point k-mesh for the density and further k-points of its own for the field's response): 29 s on 16 vCPUs (AMD EPYC).", "pydefect, finite-size charge corrections, 18 runs: 2 to 4 s each on 4 vCPUs (AMD EPYC), summing to 46 s.", "Its runs, timed or not, include those on the perfect crystal, and the semilocal search for the defect's structures."]}}